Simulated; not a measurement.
{"formula": "Hf2AuAl", "space_group": "P4/mmm", "property": "plasma frequency and Fermi velocity", "method": {"name": "r²SCAN", "program": "The DFT code and BoltzTraP2 26.3.1", "known_error": "In our tests on 28 metals, its plasma frequencies missed the measured ones by 13% in the median and were mostly too high, most of all in the magnets Fe and FeSn, at 1.7 and 2.6 times the measured."}, "notes": ["BoltzTraP2 interpolated the bands from 252 irreducible k-points. The sums over the Fermi surface are at 300 K, without spin–orbit coupling. The plasma frequency is Drude's, unscreened. All electrons are taken to have one mean free path λ, which isn't calculated. Correlations that make electrons heavier are left out."], "structure": {"cell": {"a": 3.039, "c": 8.125}, "sites": [["Hf", "2g", 0, 0, 0.251], ["Au", "1c", 0.5, 0.5, 0], ["Al", "1d", 0.5, 0.5, 0.5]], "relaxed_in": "r²SCAN", "starting_structure": "a calculated one from the Alexandria database"}, "values": {"plasma_frequency_eV": 4.73, "rms_fermi_velocity_1e5_m_per_s": 4.58, "resistivity_times_mean_free_path_1e-16_ohm_m2": 11.1, "lowest_plasma_frequency_eV": 3.66, "highest_plasma_frequency_eV": 5.19, "resistivity_times_mean_free_path_along_best_axis_1e-16_ohm_m2": 9.0, "resistivity_times_mean_free_path_along_worst_axis_1e-16_ohm_m2": 20.8}, "ground_state": {"method": "r²SCAN", "program": "dft", "energy_above_hull_meV_per_atom": 96, "magnetic_order": "none"}, "notes_on_the_results": {"notes": ["The plasma frequency is 5.19 eV in the ab plane and 3.66 along c, with a root mean square of 4.73. On their own k-mesh, these sums have 0.77 states per eV and atom at the Fermi level.", "The resistivity times λ is 9.00 × 10⁻¹⁶ Ω m² in the ab plane and 20.8 along c, with a harmonic mean of 11.1."]}, "run_times": {"this_property": ["r²SCAN single point with band energies, 3 runs (4 atoms, 588 k-points): from 13 s (bands at 105 k-points) to 19 s (bands at 320 k-points) on 4 vCPUs (Intel Xeon), summing to 47 s.", "BoltzTraP2, band interpolation and Boltzmann transport, 2 runs (4 atoms, 4 bands): 9 s (105 irreducible k-points) and 9 s (252 irreducible k-points) on 4 vCPUs (Intel Xeon).", "Together these used 4.3 vCPU-minutes."]}}